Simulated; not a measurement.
{"step": "cyclo[C(CH2CH3)CH2CH2CH2CH]* → cyclo[C(CH2CH3)CH2CH2CHCH]* + H*", "face": "NiSi(111)", "about": "Part of a network of reactions for the thermal atomic layer deposition of NiSi on itself. The slab was cut from the crystal at rev-vdW-DF2's lattice (a = 5.156, b = 3.364, c = 5.600 Å), and is 8.2 Å thick, with its lowest 57% of atoms held and Ni and Si outermost. In rev-vdW-DF2 it had the lowest surface energy, by only 1 to 3%, of 39 endings of 9 low-index faces that aren't polar, each in its smallest cell, at chemical potentials midway between those of the film's equilibria with its two neighbouring solids. In rev-vdW-DF2's tests of this slab with Cl, CO and an adatom, a finer k-mesh than the energies' moved an energy of adsorption by up to 0.01 eV (0.8%), a wider cell (where the site was the same) by 0.009 eV (0.7%), and more held layers by 0.03 eV (2.3%), where the percentages are of those energies' mean size.", "method": "Plane-wave PAW DFT in our DFT code. rev-vdW-DF2 made the structures and vibrations, from starts that learned potentials proposed, and r²SCAN+rVV10, optB88-vdW and RPBE are single points on those structures. optB88-vdW is close kin to rev-vdW-DF2, so their agreement shows little, and RPBE has no dispersion, so it binds large fragments too weakly. A star marks what is adsorbed. Each fragment is alone in its cell on a clean face, where a film that grows is crowded and rough. Energies are electronic, with no zero-point energy unless they say so. The slab is Ni42Si48, with its lowest 51 atoms held, in a cell of 1.16 nm² by 25 Å, with a dipole correction. Its k-mesh is 2×2 shifted for structures and 3×3 shifted for energies, which are extrapolated from a Gaussian smearing of 0.2 eV. Each energy had a search for lower electronic states. rev-vdW-DF2's also tested for a magnet, and the other methods have spin only where it found one. Wavenumbers are with the slab held still, so by the reduced mass the stretch of a bond to one of its atoms is too low, by up to about half where that atom is much the lighter. Reactants and products are each at their lowest found, and apart, from runs that aren't among those timed here. Free molecules and solids were relaxed in rev-vdW-DF2 too, in cells and meshes of their own, and each method has one cutoff for them and the slab. Atoms count as bonded within 1.22 times the sum of their covalent radii plus 0.1 Å, and hollows of different stacking aren't told apart.", "search": "The learned potential PET-MAD began 18 scans and 40 guesses with the bonds half made, and refined the lowest, which it also tried at 24 other places. Another learned potential climbed from 32 copies of the lowest tops. DFT tried 3 of the lowest paths, and a lower one may exist. Moves between sites and conformers are taken to be faster than the step. One calculator jumped between all these structures, which is the likely cause of any warning on its trajectory's energy.", "known_errors": ["Against 15 barriers of small molecules on Ru, Rh, Ir and NiAl, derived from measurements (three are those of functionals that match molecular beams, one of them RPBE), the mean absolute error was 0.41 eV (46% of the mean size) in rev-vdW-DF2, 0.50 (55%) in r²SCAN+rVV10, 0.35 (39%) in optB88-vdW and 0.16 (18%) in RPBE. On average rev-vdW-DF2 put the 7 from the gas 0.56 eV (77%) too low, the 5 splittings on the surface 0.29 eV (31%) too low and the 3 recombinations 0.28 eV (22%) too high. In rev-vdW-DF2, 29 differences between them of over 0.2 eV (0.87 on average) were 58% off, and 86% had the right sign. So rev-vdW-DF2 missed our pass mark (0.2 eV and 25%, with differences under 50% off and 85% right in sign). RPBE met it. Trends between faces are barely tested. No measured case had a halogen, a precursor or a large ligand, or was on Mo or a silicide.", "A random 162 steps were searched again on PET-MAD alone, about three times as hard and from another seed. In rev-vdW-DF2 its top was over 0.1 eV lower (about 14% of a typical barrier) in 24, and that much higher in 11. Only 10 of the lower ones were converged saddles that lead to the products, and those were at most 0.5 eV lower.", "As a test of the program alone, VASP made r²SCAN+rVV10 single points on the same structures for 1099 steps of smaller fragments without spin. Its barriers differed from our DFT code's by a mean 0.004 eV (0.6% of their mean size), and by at most 0.03."], "outcome": "The top is a saddle that was converged on DFT's forces, with a negative curvature along its mode. DFT relaxations from its two sides gave the structures before and after it. Those could stop at 0.05 eV/Å, so either may be a shelf and no true minimum.", "top_above_the_reactants_eV": {"rev-vdW-DF2": 1.23, "r²SCAN+rVV10": 1.28, "optB88-vdW": 1.25, "RPBE": 1.27, "range": "0.05 eV, 4% of their mean size (0.05 eV without RPBE)"}, "top_above_the_free_molecule_eV": {"rev-vdW-DF2": -0.42, "r²SCAN+rVV10": -0.56, "optB88-vdW": -0.45, "RPBE": 1.05, "range": "1.61 eV, 260% of their mean size (0.14 eV without RPBE)", "signs": "differ, but only by RPBE's"}, "reaction_energy_eV": {"rev-vdW-DF2": -0.64, "r²SCAN+rVV10": -0.83, "optB88-vdW": -0.61, "RPBE": -0.52, "range": "0.31 eV, 48% of their mean size (0.22 eV without RPBE)", "signs": "agree"}, "rates": {"about": "By transition-state theory, at kT/h over the highest in free energy of the top and the two sides, with no tunnelling, diffusion or count of equivalent paths. Where two fragments meet, a constant is per site, and is to be multiplied by both coverages. The adsorbate's atoms vibrate harmonically on a rigid slab, with imaginary modes and those under 50 cm⁻¹ raised to that, which understates the entropy of what is loosely bound.", "°C": [200, 300, 400], "forward": {"rev-vdW-DF2_zero_point_change_to_the_top_eV": -0.18, "rev-vdW-DF2_prefactor_over_the_top_at_300_°C_per_s": "1.4e+13", "log10_rate_constant_per_s": {"rev-vdW-DF2": [1.9, 3.9, 5.3], "r²SCAN+rVV10": [1.3, 3.5, 5.0], "optB88-vdW": [1.6, 3.7, 5.2], "RPBE": [1.4, 3.5, 5.0], "range": [0.6, 0.4, 0.3], "range_without_RPBE": [0.6, 0.4, 0.3]}}, "backward": {"rev-vdW-DF2_zero_point_change_to_the_top_eV": -0.07, "rev-vdW-DF2_prefactor_over_the_top_at_300_°C_per_s": "3.2e+13", "log10_rate_constant_per_s": {"rev-vdW-DF2": [-5.7, -2.3, 0.1], "r²SCAN+rVV10": [-8.2, -4.3, -1.6], "optB88-vdW": [-5.7, -2.2, 0.2], "RPBE": [-4.9, -1.6, 0.7], "range": [3.3, 2.7, 2.3], "range_without_RPBE": [2.5, 2.1, 1.8]}}, "from_the_gas": {"about": "Of an ideal gas that is trapped at every collision, and then either leaves or takes this step, on 15 sites a nm².", "collisions_per_site_and_s_at_10_Pa": [8200.0, 7500.0, 6900.0], "log10_chance_per_collision": {"rev-vdW-DF2": [-0.3, -1.0, -1.5], "r²SCAN+rVV10": [0.0, -0.2, -0.6], "optB88-vdW": [-0.2, -0.8, -1.3], "RPBE": [-15.7, -13.8, -12.5], "range": [15.7, 13.6, 11.9], "range_without_RPBE": [0.3, 0.8, 0.9]}}}, "in_rev-vdW-DF2": {"apart": {"cyclo[C(CH2CH3)CH2CH2CH2CH]*": "C to 1 Si (×2)", "cyclo[C(CH2CH3)CH2CH2CHCH]*": "C to 1 Si (×3)", "H*": "H to 1 Si"}, "along_the_path": {"before": {"eV_against_the_top_on_the_structures_mesh": -1.22, "parting_C11–H13_Å": 1.11, "bonded": "C to 1 Si (×2)"}, "top": {"eV_against_the_top_on_the_structures_mesh": 0.0, "parting_C11–H13_Å": 1.77, "bonded": "C to 1 Si (×2); H to 1 Si"}, "after": {"eV_against_the_top_on_the_structures_mesh": -0.39, "parting_C11–H13_Å": 2.72, "bonded": "C to 1 Si; H to 1 Si"}}, "at_the_top": {"bonds_to_the_slab_Å": {"C8–Si(s)": [1.96], "C9–Si(s)": [2.33], "H13–Si(s)": [1.57]}, "own_bonds_Å": {"C1–C5": 1.53, "C5–C8": 1.55, "C8–C9": 1.53, "C9–C11": 1.4, "C11–C14": 1.5, "C8–C17": 1.57, "C14–C17": 1.54}, "bader_charge_e": -1.13, "bader_charges_e": {"C1": 0.02, "C5": 0.05, "C8": -0.56, "C9": -0.22, "C11": -0.04, "C14": 0.05, "C17": 0.02}, "work_function_eV": {"clean": 4.92, "with_it": 4.05}, "largest_move_of_a_slab_atom_Å": 0.36, "wavenumbers_cm-1": "406i 60 72 109 131 147 167 205 251 270 322 431 485 551 638 692 715 756 779 815 833 878 907 915 963 972 1000 1031 1064 1071 1115 1137 1191 1241 1253 1260 1292 1304 1360 1369 1411 1418 1426 1438 1443 1571 2817 2882 2893 2909 2928 2962 2989 2999 3007 3017 3067", "structure_Å": "C1 0.00 0.00 3.05; H2 0.45 -0.71 3.76; H3 0.06 1.00 3.50; H4 0.63 0.01 2.14; C5 -1.45 -0.35 2.72; H6 -2.03 -0.41 3.66; H7 -1.91 0.48 2.15; C8 -1.67 -1.66 1.94; C9 -3.16 -1.97 1.87; H10 -3.88 -1.14 1.95; C11 -3.43 -3.20 2.49; H12 -4.45 -3.55 2.68; H13 -3.18 -4.32 1.14; C14 -2.24 -3.71 3.24; H15 -2.39 -3.47 4.31; H16 -2.10 -4.80 3.19; C17 -1.06 -2.92 2.65; H18 -0.52 -3.57 1.93; H19 -0.32 -2.63 3.41; Si(s) -1.02 -1.58 0.09; Si(s) -4.16 -2.18 -0.23; Si(s) -2.52 -4.61 -0.25"}}, "notes": ["No barrier was sought between the gas and its adsorbed state."], "run_times": ["a search for a fragment's poses with the learned potential PET-MAD (109 atoms): 1,063 s on 16 vCPUs (AMD EPYC).", "a search for a step's saddles with the learned potential PET-MAD (109 atoms): 1,818 s on 16 vCPUs (AMD EPYC).", "rev-vdW-DF2 search for a saddle and its ends in our DFT code, with the learned potential PET-MAD choosing the steps, 2 runs (109 atoms): 706 to 732 s each on 16 vCPUs (AMD EPYC).", "rev-vdW-DF2 relaxation of a slab in our DFT code (90 atoms): 40 s on 16 vCPUs (AMD EPYC).", "rev-vdW-DF2 single point on a slab in our DFT code, with a search for lower electronic states, 3 runs (90 to 109 atoms): 27 to 363 s each on 16 vCPUs (AMD EPYC).", "r²SCAN+rVV10 single point on a slab in our DFT code, with a search for lower electronic states, 2 runs (90 to 109 atoms): 126 to 247 s each on 16 vCPUs (AMD EPYC).", "optB88-vdW single point on a slab in our DFT code, with a search for lower electronic states, 2 runs (90 to 109 atoms): 44 to 102 s each on 16 vCPUs (AMD EPYC).", "RPBE single point on a slab in our DFT code, with a search for lower electronic states, 2 runs (90 to 109 atoms): 29 to 65 s each on 16 vCPUs (AMD EPYC, Intel Xeon).", "searches for saddles and their ends with a learned potential, and not DFT (109 atoms): 40 s on one shared H100.", "rev-vdW-DF2 force constants of an adsorbate by finite differences in our DFT code, 4 runs (109 atoms): 548 to 672 s each on 16 vCPUs (AMD EPYC)."]}